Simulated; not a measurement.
{"formula": "CdSbP", "space_group": "C2", "property": "electric field gradients and quadrupole couplings", "method": {"name": "r²SCAN+rVV10", "program": "dft", "known_error": "In our tests on 74 crystals, 83 quadrupole couplings of various elements lay typically 10% from the measured ones, and within 25% four times in five, though small ones can be far off."}, "notes": ["The gradients are for atoms at rest. Vzz is the tensor's principal value of largest size. A coupling is the size of eQVzz/h, for the isotope's tabulated quadrupole moment Q (Stone, IAEA, INDC(NDS)-0833, 2021). A site's number counts its element's sites in the structure's order.", "Spin–orbit coupling is left out, which can move the gradients at and beside Sb. In our tests it moved some heavy elements' by next to nothing, and Bi's in Bi₂Se₃ by over half."], "caution": "Some of these results are doubtful; see the notes after them.", "structure": {"cell": {"a": 4.75, "b": 11.494, "c": 6.212, "beta": 111.72}, "sites": [["Cd", "2a", 0, 0, 0], ["Cd", "2b", 0, 0.3053, 0.5], ["Sb", "4c", 0.0273, 0.6653, 0.7815], ["P", "4c", 0.1934, 0.358, 0.1681]], "relaxed_in": "r²SCAN+rVV10", "starting_structure": "a calculated one from the Alexandria database"}, "values": {"sites": {"Cd1": {"Vzz_1e21_V_per_m2": 7.23, "asymmetry": 0.04}, "Cd2": {"Vzz_1e21_V_per_m2": -12.0, "asymmetry": 0.35}, "Sb": {"Vzz_1e21_V_per_m2": -24.0, "asymmetry": 0.84, "Vzz_axis": "at 87° to its shortest bond (to P)", "isotope": "121Sb", "quadrupole_coupling_size_MHz": 315, "highest_NQR_line_MHz": 85.5}, "P": {"Vzz_1e21_V_per_m2": 5.58, "asymmetry": 0.62}}}, "ground_state": {"method": "r²SCAN+rVV10", "program": "dft", "energy_above_hull_meV_per_atom": 64, "magnetic_order": "none"}, "notes_on_the_results": {"notes": ["By Löwdin's projections, Sb's p orbital along the axis of Vzz holds 1.53 electrons, and the two across it 1.02 each on average. These counts move charge from anions to cations, so they compare only between sites with like neighbours, and to about 0.03 electron. In our tests such counts followed large changes of a gradient, but not always those of about 10%.", "Where the asymmetry is near 1, Vzz's sign and axis say little.", "The remaining notes are on the crystal's structure and ground state.", "In r²SCAN+rVV10, a gap as narrow as this crystal's is often half the real one, or less."]}, "run_times": {"this_property": ["r²SCAN+rVV10 single point with electric field gradients (6 atoms, 240 k-points): 27 s on 4 vCPUs (AMD EPYC).", "r²SCAN+rVV10 single point (6 atoms, 240 k-points): 37 s on 4 vCPUs (AMD EPYC).", "Together these used 4.3 vCPU-minutes."]}}